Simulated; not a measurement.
{"film": "CoAl", "face": "CoAl(110)", "precursor": "Co(iPr-amd)2", "co_reactants": ["Al(C2H5)3"], "abbreviations": {"HiPr-amd": "N,N'-diisopropylacetamidine, C8H18N2", "iPr-amd": "N,N'-diisopropylacetamidinate, C8H17N2"}, "about": "A calculated cycle of thermal atomic layer deposition (ALD), in growth on one face of the film itself, so it says nothing of nucleation on another material. Its values are calculated, and use a measurement only where they say so. The precursor and the process may never have been tried, and volatility wasn't calculated. * marks an adsorbed species, (g) a gas and (s) a solid. Formulas show which atoms are joined, and no multiple bonds.", "caveat": "In rev-vdW-DF2's tests of this slab with Cl, CO and an adatom, a finer k-mesh than the energies' moved an energy of adsorption by up to 0.02 eV (0.8%), a wider cell (where the site was the same) by 0.006 eV (0.3%), and more held layers by 0.04 eV (1.9%), where the percentages are of those energies' mean size. The clean slab has no moment in rev-vdW-DF2, but r²SCAN+rVV10 has a magnetic state that is 41 meV an atom lower, which isn't used.", "series": ["Thermal ALD on CoAl(110) with Al(C2H5)3, in which the metal's precursor changes", "Thermal ALD on CoAl(110) from Co(iPr-amd)2, in which the co-reactant changes", "Thermal ALD from Co(iPr-amd)2 and Al(C2H5)3, in which the film or its face changes"], "conditions": "Co(iPr-amd)2 at 10 Pa for 2 s, then Al(C2H5)3 at 100 Pa for 10 s, each followed by 5 s in vacuum. Single Al(C2H5)3 units are in equilibrium with larger molecules, which are taken to land as such units with no barrier.", "method": {"slab": "The slab was cut from the crystal at rev-vdW-DF2's lattice (a = 2.839 Å), and is 6.2 Å thick, with its lowest 50% of atoms held and Al and Co outermost. It's the face that NiAl and RhAl have lowest in rev-vdW-DF2, and its surface energy is 5% above that of CoAl's own lowest, (210), at the middle of the film's range of chemical potentials.", "dft": "Plane-wave PAW DFT in our DFT code. Each adsorbed fragment and each step was calculated alone on a slab about 11 to 14 Å wide. Learned potentials proposed poses and paths, and rev-vdW-DF2 gave the structures and the adsorbates' harmonic vibrations. r²SCAN+rVV10, optB88-vdW and RPBE are single points on those. optB88-vdW is close kin to rev-vdW-DF2, so their agreement shows little. RPBE has no dispersion, and can leave a molecule unbound on those structures, which acts as a false barrier to its landing, so its kinetics means little for bulky precursors. r²SCAN+rVV10 would make this slab a magnet, so for states with a moment it ran without spin, and rev-vdW-DF2's change with spin was added. ", "network": "The steps were listed by rule: the loss of each ligand, the scissions of small fragments, chosen transfers of H and of ligands, and the ways to volatile products. A step outside that list may be faster. A metal complex or silane that any of our cycles doses is taken only in the pose in which it lands, even where a step makes it on the face. Some have a form that is lower by 0.2 to about 2 eV, so such a step can be far too slow. A larger ligand breaks down only by the one or two routes that a rough search with the learned potential PET-MAD found easiest, and takes H in one order. That choice matters: for one Ru precursor, adding other cycles' carbon fragments cut the growth 7 to 600 times, and the precursor's own deposition thousands of times. The co-reactant by itself runs on all this cycle's steps, which depend on the precursor's ligands, so its own deposit, and whether growth counts as self-limited, can differ greatly between cycles on one face.", "rates": "Harmonic transition-state theory, on the adsorbates' own modes less a saddle's lowest, with those under 50 cm⁻¹ raised to that, and ideal gases with their full entropy. There's no tunnelling, and equivalent paths count once. Diffusion and a molecule's landing in its adsorbed state are assumed to have no barrier. An atom joins or leaves a solid, with no barrier, as a bare adatom. On a flat face a lone one usually lies well above the solid, so the last ligand may leave more easily at a real step or island. A metal atom can also do so with one of the face's O, as at a kink, and in a further run with one halogen. Either can give etching, which may or may not be real. Where DFT's layers of a compound film's own elements, or of Al or Zn, gather into islands, atoms also pass straight between those and the solids, which can speed etching as well as growth, though a step's values are a lone adatom's. Other atoms first have to leave theirs.", "simulation": "Our own mean-field rate equations, with 15 sites a nm² and nothing fitted to measurements, ran from the clean face for up to 100 cycles. Residues can go on building up for thousands, so even a growth that isn't marked as still changing may later fall, or stop. By-products never return, one with a metal, Si or B but no C or H leaves no faster than its vapour pressure in that functional allows (where it isn't also a reactant, and the calculated solids and 100 Pa of O2 can make it up; RPBE's is often many powers of ten above the others', and can give false etching), and the face keeps its structure. In a cycle, residues stay on top and block the face, and a solid that their chemical potentials favour is only noted. The precursor was also run by itself, on the steps that all its cycles on this face share, and once more with its metal's carbides, nitrides, oxides and phosphides free to grow and one atomic layer of the film within reach. Any carbon of its own can also become graphite, with no barrier, in a third such run, and in no other. In those three its own O, and its N except on a nitride, are crowded as its other fragments are. No other solid has a surface of its own, so the model can miss the growth of an oxide that ends a real window. The cycles ended sooner only where they repeated exactly, or were very slow to integrate. Any others are marked as still changing if their deposit varied by over 5% plus 0.005 atoms a nm² in the last 30, unless they swing. A swing's mean can depend on the time steps. The metal and each calculated compound of the film's two elements can grow, with no barrier to nucleation or to mixing, though a bare metal atom reaches a compound only through its pure solid, and one atomic layer of the earlier film can react in each cycle, or in the whole of a reactant's run by itself. Many windows rest on that depth. Bare foreign adatoms that are under 1e-20 a site name no solid, unless the face also holds islands of them, or bare carbon chains.", "crowding": "A fragment's binding weakens as in DFT's layers of it, or of one with the same two or more atoms other than H, and steeply beyond the densest, which a small cell can make too sharp for a large ligand. Any other, and NH3, is raised by the layer's spreading pressure times its van der Waals footprint, and if it's volatile by at most its binding. Any attraction in DFT's layers is left out, unless single atoms gather into islands. A gas with a calculated vapour pressure counts as volatile above 1e-4 Pa, a sharp switch that can itself start or stop the growth. Only this cycle's own layers lend their curves, so another cycle on this face may crowd the same fragment differently. A molecule that may lie on top of the layer takes almost no room, so one that evaporates slowly can pile up past a layer. A metal complex's saddle is raised as its reactants are, and any other by the mean of its two sides. There are no hydrogen bonds between unlike species, so NH3 and H2O are hindered too much. In 5678 of our rev-vdW-DF2 calculations of a fragment or a saddle in a layer of another, made after this rule was chosen, the mean rise was 0.52 eV, and 0.80 eV by this rule, whose mean error was 0.50 eV (77% of the rises' mean size). 40% of those layers were of O, CO, Cl or F, and 75% on pure metals. A full layer can jam, since a step's products need their whole size in it, which can give a false lack of growth. Growth can be very sensitive to those sizes: making one residue 7% smaller cut one cycle's a hundredfold, and giving fragments that differ only in H their own sizes, in place of one, moved some onsets by over 200 K, in several functionals alike. The model also assumes that H crowds only H, that bare metal atoms crowd only each other, that a co-reactant's own O, N, halogen, Si, B, Al or Zn species crowd only each other (but for O beside a halide or oxide precursor), and that all the rest crowd each other. In DFT's layers those groups do crowd each other. The assumption stands in for a real layer's defects and for reactions on top of it, so the groups' amounts can add up to more than a real face holds. One further run has a single group. Where a layer was calculated in two cells, and its lone fragment binds more strongly in the wider one than in the narrower, that gain is left out, as is any smaller repulsion."}, "checks_against_measurements": ["This model missed our pass mark against published processes (70% of each outcome right, and temperatures within 50 K, better than guessing their median and 75% in order). So did an earlier version, whose cases guided its changes. It ran at its own doses, on flat faces, and is fitted to no case, but wasn't built blind to any. Growth counted, self-limited or not, at any temperature that the paper tried, unless one foreign solid stayed favoured. The figures are rev-vdW-DF2's. Its new cases are too few for a pass. Of 6 processes that grew the metal, it grew it in 3, but all of those are just old cases with one more dose. In 6 that grew an oxide or a nitride, it grew no metal, but nothing else either. For 7 precursors, its temperatures of decomposition were a mean 219 K from the published ones (42% of the absolute temperature; +162 K with its sign), or 120 K (23%; +40 K) if their carbon can become graphite, against 85 K for guessing their median. Many of the published ones are only upper bounds, and one is disputed. On the old cases, which are no test of the changes, it grew the metal in 19 of the 24 that did (RPBE in 4, and rev-vdW-DF2 in 2 if every adsorbate crowds every other), and wrongly in 3 of the 11 that didn't. It was off by 78 K (16%; +58 K) in 18 lowest reported temperatures of growth, against 47 K for guessing, and by 267 K (50%; +255 K) in 8 of decomposition, or 126 K (24%; +37 K) with graphite, against 86 K. Temperatures outside 50 to 650 °C count as those ends, and without graphite 9 of the 15 precursors didn't decompose below 650 °C. Most of the processes that grew the metal burn the ligands of Ru, Rh or Ir, and none confirms the model's growth from a chloride, or of a silicide or an aluminide.", "Against the tabulated enthalpies of 26 whole reactions of 12 precursors (halides, carbonyls and RuO₄), for each molecule of precursor, the mean absolute error was 1.57 eV (47% of the mean size) in rev-vdW-DF2, 1.59 (47%) in r²SCAN+rVV10, 1.94 (57%) in optB88-vdW and 1.76 (52%) in RPBE. Every one was too far uphill in every method, so the methods' spread doesn't show this error. VASP repeated three of them in all but RPBE, and was a further 0.05 to 0.36 eV uphill (2% to 13% of the error). In rev-vdW-DF2, 93 differences between them of over 0.3 eV (5.1 on average) were 15% off, and 95% had the right sign. So rev-vdW-DF2 missed our pass mark (0.5 eV and 15%). For 3 that burn two precursors' ligands, the mean absolute error was 5.53 eV (8.9% of the mean size) in rev-vdW-DF2, 4.46 (7.1%) in r²SCAN+rVV10, 5.67 (9.1%) in optB88-vdW and 4.88 (7.8%) in RPBE. So rev-vdW-DF2 missed our pass mark (the same).", "Against 15 barriers of small molecules on Ru, Rh, Ir and NiAl, derived from measurements (three are those of functionals that match molecular beams, one of them RPBE), the mean absolute error was 0.41 eV (46% of the mean size) in rev-vdW-DF2, 0.50 (55%) in r²SCAN+rVV10, 0.35 (39%) in optB88-vdW and 0.16 (18%) in RPBE. On average rev-vdW-DF2 put the 7 from the gas 0.56 eV (77%) too low, the 5 splittings on the surface 0.29 eV (31%) too low and the 3 recombinations 0.28 eV (22%) too high. In rev-vdW-DF2, 29 differences between them of over 0.2 eV (0.87 on average) were 58% off, and 86% had the right sign. So rev-vdW-DF2 missed our pass mark (0.2 eV and 25%, with differences under 50% off and 85% right in sign). RPBE met it. Trends between faces are barely tested. No measured case had a halogen, a precursor or a large ligand, or was on Mo or a silicide.", "Against 9 binding energies of H, O and small molecules on Ru, Rh and Ir, derived from measurements, the mean absolute error was 0.33 eV (29% of the mean size) in rev-vdW-DF2, 0.49 (43%) in r²SCAN+rVV10, 0.33 (29%) in optB88-vdW and 0.29 (25%) in RPBE. In rev-vdW-DF2, all of them were too strong. RPBE's error is mostly that of NH₃ and two alkanes, which it binds too weakly or not at all. In rev-vdW-DF2, 7 differences between them of over 0.2 eV (0.61 on average) were 25% off, and 100% had the right sign. So rev-vdW-DF2 missed our pass mark (0.2 eV and 25%, with differences under 50% off and 85% right in sign). Trends between faces are barely tested. No measured case had a halogen, a precursor or a large ligand, or was on Mo or a compound."], "this_network": {"fragments": 70, "steps": {"with a saddle": 100, "with no saddle on their lowest proposed path": 1, "with an estimated top": 1}, "layers": 15}, "how_steps_are_given": "Each functional's list is the reaction energy and the barrier (electronic, in eV), and log10 of the rate constant per second at 200, 300 and 400 °C. All are for the bare face, and count from reactants that lie apart, so crowding changes them. A rate is the constant times each reactant's coverage, and a landing's is for one site at its dose's pressure. The bonds and the prefactor are rev-vdW-DF2's, and the prefactor goes with the electronic barrier at 300 °C. The lists of fastest steps rank only scissions, chosen transfers and desorption, and not additions or most other reverse steps, which may be faster.", "cycle": {"simulation": "rev-vdW-DF2's at 400 °C", "outcome": "the cycles deposit an excess of the co-reactant's metal, with solid C favoured; the co-reactant by itself, from the clean face, goes on depositing its own metal", "route": "A closed route for one unit of film, which doesn't run at any useful rate. It's pieced together from the commonest steps in any of that simulation's cycles, with a preference for taking up a co-reactant and for ordinary by-products.", "net": {"reaction": "Co(iPr-amd)2(g) + Al(C2H5)3(g) → CoAl(s) + 2 CH3CN(g) + 8 C2H4(g) + 2 HCN(g) + 9/2 H2(g)", "electronic energy, and free energy at 200, 300 and 400 °C with each gas at 1 bar, in eV": {"rev-vdW-DF2": [11.19, -0.89, -3.03, -5.15], "r²SCAN+rVV10": [13.24, 1.16, -0.98, -3.1], "optB88-vdW": [11.01, -1.07, -3.21, -5.33], "RPBE": [8.27, -3.82, -5.95, -8.08]}, "agreement": "The functionals agree on the sign at 300 °C, where they differ by up to 4.97 eV, or 151% of its mean size.", "by_other_methods": {"about": "Enthalpy at 298 K, partly from measurement. The gases and the solid's free atoms are in each method, in Gaussians, with rev-vdW-DF2's vibrations. The atoms condense by their elements' measured enthalpies of sublimation (CRC Handbook, 2000), and a compound forms from its elements in rev-vdW-DF2. It has no spin–orbit coupling, whose lowering of a heavy atom would put deposition further downhill. No rate or simulation uses it. Against the tabulated enthalpies of 12 reductions of gaseous halides and oxides by H₂, the mean absolute error was 0.46 eV (20% of the mean size) in ωB97M-V, 0.55 (23%) in ωB97M(2) and 0.35 (15%) in CCSD(T). So ωB97M-V missed our pass mark (0.5 eV and 15%). On the 26 reactions by which the slabs' methods were checked, the mean absolute error was 0.72 eV (21% of the mean size) in ωB97M-V, 0.85 (25%) in ωB97M(2) and 0.32 (9.4%) in CCSD(T). On the 3 that burn ligands, the mean absolute error was 1.68 eV (2.7% of the mean size) in ωB97M-V, 1.68 (2.7%) in ωB97M(2) and 0.32 (2.1%) in CCSD(T) (on the 1 that gave a value). No scored case had Rh or Ir. The double hybrid ωB97M(2) can break down on Ni and Co complexes: it gives 4.0 eV for Ni(CO)4 → Ni + 4 CO, over twice CCSD(T)'s 1.9. No scored case had Co.", "enthalpy_at_25_°C_eV": {"ωB97M-V": 10.01, "ωB97M(2)": 10.05}}}, "doses": [{"dose": "Co(iPr-amd)2", "sum": "Co(iPr-amd)2(g) + Al* + 47/2 C2* → CoAl(s) + 2 CH3CN(g) + 19 CHCC* + 9/2 H2(g) + 2 CN*", "steps": [{"step": "Co(iPr-amd)2(g) → Co(iPr-amd)2*", "rev-vdW-DF2": [-2.75, 0.0, 3.6, 3.6, 3.6], "r²SCAN+rVV10": [-2.15, 0.0, 3.6, 3.6, 3.6], "optB88-vdW": [-2.95, 0.0, 3.6, 3.6, 3.6], "RPBE": [0.74, 0.74, -12.5, -11.1, -10.1]}, {"step": "Co(iPr-amd)2* → Co(CH3CH(CH2)NC(CH3)NCH(CH3)CH3)(iPr-amd)* + H*", "rev-vdW-DF2": [-1.08, 0.47, 5.8, 6.5, 7.0], "r²SCAN+rVV10": [-1.19, 9.4, 9.5, 9.6], "optB88-vdW": [-0.88, 0.77, 2.6, 3.9, 4.8], "RPBE": [-0.44, 1.42, -4.3, -1.8, -0.1], "bonds_at_the_saddle": "C–H 1.48 Å", "log10_prefactor": 10.7}, {"step": "Co(CH3CH(CH2)NC(CH3)NCH(CH3)CH3)(iPr-amd)* → Co(iPr-amd)* + CH3CH(CH2)NC(CH3)NCH(CH3)CH3*", "rev-vdW-DF2": [-0.95, 0.93, 2.8, 4.5, 5.7], "r²SCAN+rVV10": [0.73, 4.9, 6.2, 7.1], "optB88-vdW": [-0.77, 1.02, 1.8, 3.7, 5.0], "RPBE": [-1.05, 1.17, 0.2, 2.4, 3.9], "bonds_at_the_saddle": "Co–N 2.42 Å", "log10_prefactor": 12.7}, {"step": "Co(iPr-amd)* → Co* + iPr-amd*", "rev-vdW-DF2": [-0.01, 0.48, 7.7, 8.6, 9.3], "r²SCAN+rVV10": [0.7, 5.4, 6.8, 7.7], "optB88-vdW": [0.06, 0.45, 8.0, 8.9, 9.5], "RPBE": [0.39, 0.42, 8.0, 8.8, 9.4], "bonds_at_the_saddle": "Co–N 2.45 Å", "log10_prefactor": 12.9}, {"step": "iPr-amd* → CH3CH(CH2)NC(CH3)NCH(CH3)CH3* + H*", "rev-vdW-DF2": [-0.71, 0.37, 10.4, 10.9, 11.3], "r²SCAN+rVV10": [-0.93, 0.28, 11.4, 11.7, 11.9], "optB88-vdW": [-0.59, 0.47, 9.4, 10.0, 10.5], "RPBE": [-0.55, 0.43, 9.7, 10.3, 10.7], "bonds_at_the_saddle": "C–H 1.45 Å", "log10_prefactor": 14.1}, {"step": "CH3CH(CH2)NC(CH3)NCH(CH3)CH3* → CH3CH(CH)NC(CH3)NCH(CH3)CH3* + H*", "times": "2", "rev-vdW-DF2": [-0.18, 0.38, 10.3, 10.9, 11.3], "r²SCAN+rVV10": [-0.18, 0.39, 10.2, 10.7, 11.1], "optB88-vdW": [0.42, 9.9, 10.5, 10.9], "RPBE": [0.43, 9.7, 10.4, 10.8], "bonds_at_the_saddle": "C–H 1.68 Å", "log10_prefactor": 14.2}, {"step": "CH3CH(CH)NC(CH3)NCH(CH3)CH3* → CH3CH(CH3)NC(CH3)N* + CH3CHCH*", "times": "2", "rev-vdW-DF2": [-0.6, 0.83, 5.7, 7.0, 8.0], "r²SCAN+rVV10": [-0.53, 0.9, 4.9, 6.4, 7.5], "optB88-vdW": [-0.66, 0.83, 5.6, 7.0, 8.0], "RPBE": [-1.08, 0.8, 5.9, 7.3, 8.2], "bonds_at_the_saddle": "C–N 2.12 Å", "log10_prefactor": 14.3}, {"step": "CH3CH(CH3)NC(CH3)N* → CH3CH(CH2)NC(CH3)N* + H*", "times": "2", "rev-vdW-DF2": [-0.48, 0.53, 7.6, 8.3, 8.9], "r²SCAN+rVV10": [-0.89, 10.0, 10.3, 10.5], "optB88-vdW": [-0.23, 0.72, 5.6, 6.7, 7.4], "RPBE": [0.87, 4.0, 5.4, 6.3], "bonds_at_the_saddle": "C–H 1.47 Å", "log10_prefactor": 13.0}, {"step": "CH3CH(CH2)NC(CH3)N* → CH3C(N)NCH(CH2)CH2* + H*", "times": "2", "rev-vdW-DF2": [0.0, 1.05, 3.4, 5.1, 6.3], "r²SCAN+rVV10": [1.0, 4.0, 5.6, 6.7], "optB88-vdW": [0.12, 1.17, 2.1, 4.1, 5.4], "RPBE": [0.28, 1.31, 0.6, 2.8, 4.3], "bonds_at_the_saddle": "C–H 1.52 Å", "log10_prefactor": 14.3}, {"step": "CH3C(N)NCH(CH2)CH2* → CH3C(N)NCH(CH)CH2* + H*", "times": "2", "rev-vdW-DF2": [0.47, 9.3, 10.0, 10.5], "r²SCAN+rVV10": [-0.15, 0.5, 8.9, 9.7, 10.3], "optB88-vdW": [-0.1, 0.52, 8.7, 9.5, 10.1], "RPBE": [-0.09, 0.52, 8.7, 9.5, 10.1], "bonds_at_the_saddle": "C–H 1.72 Å", "log10_prefactor": 14.1}, {"step": "CH3C(N)NCH(CH)CH2* → CH3C(N)N* + CH2CHCH*", "times": "2", "rev-vdW-DF2": [-0.43, 0.64, 7.1, 8.2, 9.0], "r²SCAN+rVV10": [-0.36, 0.66, 6.8, 8.0, 8.8], "optB88-vdW": [-0.46, 0.59, 7.6, 8.6, 9.3], "RPBE": [-0.61, 0.58, 7.7, 8.7, 9.4], "bonds_at_the_saddle": "C–N 2.10 Å", "log10_prefactor": 13.8}, {"step": "CH3C(N)N* → CH3CN* + N*", "times": "2", "rev-vdW-DF2": [-0.44, 1.26, 1.0, 3.2, 4.8], "r²SCAN+rVV10": [-0.68, 1.21, 3.7, 5.2], "optB88-vdW": [-0.37, 1.23, 1.3, 3.5, 5.1], "RPBE": [-0.32, 1.25, 1.0, 3.3, 4.9], "bonds_at_the_saddle": "C–N 2.03 Å", "log10_prefactor": 14.3}, {"step": "CH2CHCH* → CHCHCH* + H*", "times": "2", "rev-vdW-DF2": [-0.19, 0.41, 9.5, 10.1, 10.5], "r²SCAN+rVV10": [-0.3, 0.32, 10.5, 10.9, 11.2], "optB88-vdW": [-0.18, 0.43, 9.4, 10.0, 10.4], "RPBE": [0.07, 0.54, 8.2, 9.0, 9.6], "bonds_at_the_saddle": "C–H 1.64 Å", "log10_prefactor": 13.7}, {"step": "CH3CHCH* → CH3CHC* + H*", "times": "2", "rev-vdW-DF2": [-0.48, 0.35, 11.0, 11.5, 11.9], "r²SCAN+rVV10": [-0.59, 0.38, 10.8, 11.3, 11.7], "optB88-vdW": [-0.43, 0.36, 10.9, 11.5, 11.8], "RPBE": [-0.44, 11.4, 11.9, 12.2], "bonds_at_the_saddle": "C–H 1.56 Å", "log10_prefactor": 14.6}, {"step": "CHCHCH* → C2H2* + CH*", "times": "2", "rev-vdW-DF2": [-0.81, 0.38, 9.1, 9.8, 10.3], "r²SCAN+rVV10": [-1.02, 0.29, 10.0, 10.6, 11.0], "optB88-vdW": [-0.74, 0.45, 8.3, 9.2, 9.8], "RPBE": [-0.9, 0.26, 10.3, 10.8, 11.2], "bonds_at_the_saddle": "C–C 1.86 Å", "log10_prefactor": 13.1}, {"step": "CH3CHC* → CH3CC* + H*", "times": "2", "rev-vdW-DF2": [-0.17, 0.75, 6.9, 8.1, 9.0], "r²SCAN+rVV10": [-0.23, 0.76, 6.8, 8.0, 8.9], "optB88-vdW": [0.8, 6.4, 7.7, 8.6], "RPBE": [-0.1, 0.79, 6.5, 7.8, 8.7], "bonds_at_the_saddle": "C–H 1.44 Å", "log10_prefactor": 14.7}, {"step": "CH3CC* → CH2CC* + H*", "times": "2", "rev-vdW-DF2": [0.12, 0.99, 3.4, 4.9, 6.0], "r²SCAN+rVV10": [0.1, 1.0, 3.2, 4.8, 5.9], "optB88-vdW": [0.16, 1.05, 2.7, 4.4, 5.5], "RPBE": [0.19, 1.15, 1.6, 3.5, 4.8], "bonds_at_the_saddle": "C–H 1.59 Å", "log10_prefactor": 13.6}, {"step": "CH2CC* → CHCC* + H*", "times": "2", "rev-vdW-DF2": [0.03, 0.83, 4.7, 6.0, 6.9], "r²SCAN+rVV10": [-0.09, 0.77, 5.3, 6.5, 7.3], "optB88-vdW": [0.1, 0.95, 3.4, 4.9, 6.0], "RPBE": [0.39, 1.12, 3.3, 4.6], "bonds_at_the_saddle": "C–H 1.62 Å", "log10_prefactor": 13.2}, {"step": "CH3CN* → CH3CN(g)", "times": "2", "rev-vdW-DF2": [2.17, 2.17, -5.2, -1.4, 1.4], "r²SCAN+rVV10": [2.52, 2.52, -9.0, -4.4, -1.3], "optB88-vdW": [2.06, 2.06, -4.2, -0.5, 2.1], "RPBE": [1.17, 1.17, 5.4, 7.4, 8.8], "log10_prefactor": 17.7}, {"step": "C2H2* → CHC* + H*", "times": "2", "rev-vdW-DF2": [0.25, 1.17, 2.9, 4.8, 6.2], "r²SCAN+rVV10": [0.3, 1.26, 1.9, 4.0, 5.5], "optB88-vdW": [0.25, 1.21, 2.4, 4.5, 5.9], "RPBE": [0.32, 1.18, 2.8, 4.7, 6.2], "bonds_at_the_saddle": "C–H 1.58 Å", "log10_prefactor": 15.1}, {"step": "CHC* → C2* + H*", "times": "2", "rev-vdW-DF2": [0.28, 1.3, 0.7, 2.9, 4.5], "r²SCAN+rVV10": [0.32, 1.34, 0.3, 2.6, 4.2], "optB88-vdW": [0.27, 1.33, 0.4, 2.6, 4.2], "RPBE": [0.35, 1.34, 0.2, 2.5, 4.1], "bonds_at_the_saddle": "C–H 1.62 Å", "log10_prefactor": 14.3}, {"step": "C2* → 2 C*", "times": "17/2", "rev-vdW-DF2": [-0.5, 1.18, 0.6, 2.8, 4.3], "r²SCAN+rVV10": [-0.77, 1.17, 0.7, 2.9, 4.3], "optB88-vdW": [-0.38, 1.28, -0.5, 1.8, 3.5], "RPBE": [-0.2, 1.53, -3.1, -0.4, 1.6], "bonds_at_the_saddle": "C–C 2.00 Å", "log10_prefactor": 13.1}, {"step": "C* + H* → CH*", "times": "15", "rev-vdW-DF2": [1.04, 2.1, 4.0, 5.4], "r²SCAN+rVV10": [0.25, 1.1, 1.4, 3.5, 4.9], "optB88-vdW": [0.1, 1.05, 2.0, 3.9, 5.3], "RPBE": [-0.11, 1.03, 2.2, 4.1, 5.5], "bonds_at_the_saddle": "C–H 1.53 Å", "log10_prefactor": 13.2}, {"step": "C2* + CH* → CHCC*", "times": "17", "rev-vdW-DF2": [0.06, 0.84, 3.8, 5.3, 6.4], "r²SCAN+rVV10": [0.04, 0.82, 3.9, 5.4, 6.5], "optB88-vdW": [0.09, 0.9, 3.1, 4.7, 5.9], "RPBE": [0.08, 0.76, 4.6, 6.0, 7.0], "bonds_at_the_saddle": "C–C 1.98 Å", "log10_prefactor": 12.7}, {"step": "C* + N* → CN*", "times": "2", "rev-vdW-DF2": [0.11, 2.07, -8.5, -4.7, -2.0], "r²SCAN+rVV10": [0.22, 2.3, -11.0, -6.7, -3.7], "optB88-vdW": [0.06, 2.01, -7.9, -4.2, -1.6], "RPBE": [-0.34, 1.9, -6.7, -3.2, -0.8], "bonds_at_the_saddle": "C–N 1.89 Å", "log10_prefactor": 13.5}, {"step": "2 H* → H2*, with no saddle by assumption", "times": "9/2", "note": "Many starts of H2* fell apart as they relaxed on the learned potential PET-MAD, so the simulation lets it split and rejoin with no saddle, beside any path that has one. DFT didn't test that.", "reaction_energy_eV": {"rev-vdW-DF2": 1.43, "r²SCAN+rVV10": 1.67, "optB88-vdW": 1.3, "RPBE": 1.2}}, {"step": "H2* → H2(g)", "times": "9/2", "rev-vdW-DF2": [0.04, 0.04, 11.6, 11.5, 11.4], "r²SCAN+rVV10": [0.04, 0.04, 11.7, 11.6, 11.5], "optB88-vdW": [0.05, 0.05, 11.5, 11.4, 11.3], "RPBE": [0.0, 0.0, 12.1, 11.9, 11.8], "log10_prefactor": 11.9}, {"step": "Co* → Co(s)", "note": "r²SCAN+rVV10's energy is left out, since the adatom's borrowed change with spin wouldn't cancel against the solid's own. That functional's simulation still uses it.", "reaction_energy_eV": {"rev-vdW-DF2": -0.96, "optB88-vdW": -0.91, "RPBE": -0.7}}, {"step": "Co(s) + Al* → CoAl(s)", "reaction_energy_eV": {"rev-vdW-DF2": -0.65, "r²SCAN+rVV10": -0.53, "optB88-vdW": -0.62, "RPBE": -0.77}}]}, {"dose": "Al(C2H5)3", "sum": "Al(C2H5)3(g) + 19 CHCC* + 2 CN* → Al* + 8 C2H4(g) + 2 HCN(g) + 47/2 C2*", "steps": [{"step": "Al(C2H5)3(g) → Al(C2H5)3*", "rev-vdW-DF2": [-1.7, 0.0, 4.9, 4.8, 4.8], "r²SCAN+rVV10": [-1.89, 0.0, 4.9, 4.8, 4.8], "optB88-vdW": [-1.68, 0.0, 4.9, 4.8, 4.8], "RPBE": [-0.24, 0.0, 1.4, 1.2, 1.0]}, {"step": "Al(C2H5)3* → Al(C2H5)2* + C2H5*", "note": "Its lowest proposed path had no saddle. Any further barrier is the height of a pose on that path over the lowest one.", "rev-vdW-DF2": [-0.58, 0.0, 13.0, 12.8, 12.7], "r²SCAN+rVV10": [-0.84, 0.0, 13.0, 13.1, 13.1], "optB88-vdW": [-0.42, 0.05, 12.5, 12.4, 12.4], "RPBE": [-0.45, 0.28, 10.0, 10.4, 10.7], "log10_prefactor": 12.8}, {"step": "Al(C2H5)2* → Al(C2H5)* + C2H5*", "rev-vdW-DF2": [-0.44, 0.01, 12.4, 12.4, 12.4], "r²SCAN+rVV10": [-0.52, 0.02, 12.3, 12.3, 12.3], "optB88-vdW": [-0.36, 0.02, 12.3, 12.3, 12.4], "RPBE": [-0.45, 0.03, 12.2, 12.2, 12.3], "bonds_at_the_saddle": "Al–C 2.40 Å", "log10_prefactor": 12.5}, {"step": "Al(C2H5)* → Al* + C2H5*", "rev-vdW-DF2": [0.57, 1.26, -0.9, 1.3, 2.9], "r²SCAN+rVV10": [0.53, 1.35, -1.8, 0.6, 2.3], "optB88-vdW": [0.69, 1.35, -1.9, 0.5, 2.2], "RPBE": [1.09, 1.71, -5.8, -2.7, -0.5], "bonds_at_the_saddle": "Al–C 2.45 Å", "log10_prefactor": 12.4}, {"step": "C2H5* → C2H4* + H*", "times": "3", "rev-vdW-DF2": [-0.72, 0.17, 11.3, 11.5, 11.6], "r²SCAN+rVV10": [-0.82, 11.6, 11.7, 11.8], "optB88-vdW": [-0.62, 0.28, 10.2, 10.5, 10.8], "RPBE": [-0.54, 0.32, 9.7, 10.1, 10.4], "bonds_at_the_saddle": "C–H 1.44 Å", "log10_prefactor": 13.0}, {"step": "CHCC* → C2* + CH*", "times": "19", "rev-vdW-DF2": [-0.06, 0.77, 4.9, 6.3, 7.3], "r²SCAN+rVV10": [-0.04, 0.78, 4.9, 6.3, 7.2], "optB88-vdW": [-0.09, 0.81, 4.5, 6.0, 7.0], "RPBE": [-0.08, 0.68, 5.9, 7.2, 8.0], "bonds_at_the_saddle": "C–C 1.98 Å", "log10_prefactor": 13.1}, {"step": "CH* → C* + H*", "times": "19", "rev-vdW-DF2": [0.9, 4.3, 5.9, 6.9], "r²SCAN+rVV10": [-0.25, 0.85, 4.9, 6.3, 7.3], "optB88-vdW": [-0.1, 0.95, 3.8, 5.4, 6.6], "RPBE": [0.11, 1.14, 1.8, 3.8, 5.2], "bonds_at_the_saddle": "C–H 1.53 Å", "log10_prefactor": 13.8}, {"step": "CN* + H* → HCN*", "times": "2", "rev-vdW-DF2": [0.03, 1.0, 2.5, 4.3, 5.7], "r²SCAN+rVV10": [0.03, 1.07, 1.7, 3.7, 5.1], "optB88-vdW": [0.02, 1.03, 2.2, 4.1, 5.4], "RPBE": [0.11, 0.99, 2.5, 4.4, 5.7], "bonds_at_the_saddle": "C–H 1.41 Å", "log10_prefactor": 13.1}, {"step": "HCN* → HCN(g)", "times": "2", "rev-vdW-DF2": [2.29, 2.29, -6.8, -2.6, 0.3], "r²SCAN+rVV10": [2.67, 2.67, -10.8, -5.9, -2.5], "optB88-vdW": [2.17, 2.17, -5.5, -1.6, 1.2], "RPBE": [1.47, 1.47, 1.9, 4.6, 6.4], "log10_prefactor": 17.5}, {"step": "2 C* → C2*", "times": "19/2", "rev-vdW-DF2": [0.5, 1.68, -4.3, -1.2, 1.0], "r²SCAN+rVV10": [0.77, 1.94, -7.0, -3.5, -1.0], "optB88-vdW": [0.38, 1.67, -4.2, -1.1, 1.1], "RPBE": [0.2, 1.73, -4.9, -1.7, 0.6], "bonds_at_the_saddle": "C–C 2.00 Å", "log10_prefactor": 13.6}, {"step": "C2* + H* → CHC*", "times": "5", "rev-vdW-DF2": [-0.28, 1.02, 2.3, 4.2, 5.5], "r²SCAN+rVV10": [-0.32, 1.02, 2.3, 4.2, 5.5], "optB88-vdW": [-0.27, 1.06, 1.8, 3.8, 5.2], "RPBE": [-0.35, 0.99, 2.5, 4.4, 5.7], "bonds_at_the_saddle": "C–H 1.62 Å", "log10_prefactor": 13.1}, {"step": "CHC* + H* → CH2C*", "times": "5", "rev-vdW-DF2": [0.02, 0.92, 3.8, 5.5, 6.7], "r²SCAN+rVV10": [0.06, 0.96, 3.3, 5.1, 6.4], "optB88-vdW": [0.0, 0.95, 3.4, 5.2, 6.5], "RPBE": [-0.16, 0.81, 4.9, 6.4, 7.5], "bonds_at_the_saddle": "C–H 1.48 Å", "log10_prefactor": 13.6}, {"step": "CH2C* + H* → CH2CH*", "times": "5", "rev-vdW-DF2": [0.51, 0.88, 3.4, 5.1, 6.2], "r²SCAN+rVV10": [0.62, 1.01, 2.1, 4.0, 5.3], "optB88-vdW": [0.47, 0.86, 3.6, 5.2, 6.4], "RPBE": [0.46, 0.91, 3.1, 4.8, 6.0], "bonds_at_the_saddle": "C–H 1.58 Å", "log10_prefactor": 12.8}, {"step": "CH2CH* + H* → C2H4*", "times": "5", "rev-vdW-DF2": [0.2, 0.5, 7.4, 8.4, 9.1], "r²SCAN+rVV10": [0.22, 0.52, 7.3, 8.3, 9.0], "optB88-vdW": [0.18, 0.52, 7.3, 8.3, 9.0], "RPBE": [0.16, 0.51, 7.4, 8.3, 9.0], "bonds_at_the_saddle": "C–H 1.70 Å", "log10_prefactor": 12.8}, {"step": "C2H4* → C2H4(g)", "times": "8", "rev-vdW-DF2": [1.4, 1.4, 2.4, 5.0, 6.7], "r²SCAN+rVV10": [1.69, 1.69, -0.7, 2.4, 4.5], "optB88-vdW": [1.25, 1.25, 4.0, 6.3, 7.8], "RPBE": [0.61, 0.61, 10.8, 11.9, 12.6], "log10_prefactor": 17.2}]}]}, "competing_reactions": {"fastest_steps_of_each_reactant_and_ligand": {"Co(iPr-amd)2*": [{"step": "Co(iPr-amd)2* → Co(CH3CH(CH2)NC(CH3)NCH(CH3)CH3)(iPr-amd)* + H*", "values": "as above"}, {"step": "Co(iPr-amd)2* → Co(iPr-amd)* + iPr-amd*", "note": "Its top is the highest of several saddles.", "rev-vdW-DF2": [-1.31, 0.62, 4.1, 5.2, 5.9], "r²SCAN+rVV10": [7.4, 7.9, 8.2], "optB88-vdW": [-1.06, 0.81, 2.1, 3.5, 4.5], "RPBE": [-0.94, 1.41, -4.3, -1.8, 0.0], "bonds_at_the_saddle": "Co–N 2.64 Å", "log10_prefactor": 10.6}, {"step": "Co(iPr-amd)2* → Co(iPr-amd)2(g)", "rev-vdW-DF2": [2.75, 2.75, -8.0, -2.9, 0.6], "r²SCAN+rVV10": [2.15, 2.15, -1.6, 2.4, 5.1], "optB88-vdW": [2.95, 2.95, -10.2, -4.7, -0.9], "RPBE": [-0.74, 0.0, 13.0, 13.1, 13.1], "log10_prefactor": 21.3}], "Al(C2H5)3*": [{"step": "Al(C2H5)3* → Al(C2H5)2* + C2H5*", "values": "as above"}, {"step": "Al(C2H5)3* → Al(C2H5)3(g)", "rev-vdW-DF2": [1.7, 1.7, 1.0, 4.0, 6.1], "r²SCAN+rVV10": [1.89, 1.89, -1.1, 2.3, 4.6], "optB88-vdW": [1.68, 1.68, 1.2, 4.2, 6.2], "RPBE": [0.24, 0.24, 13.0, 13.1, 13.1], "log10_prefactor": 18.9}], "iPr-amd*": [{"step": "iPr-amd* → CH3CH(CH2)NC(CH3)NCH(CH3)CH3* + H*", "values": "as above"}], "C2H5*": [{"step": "C2H5* → C2H4* + H*", "values": "as above"}, {"step": "C2H5* → CH3CH* + H*", "rev-vdW-DF2": [-0.45, 0.26, 11.0, 11.4, 11.6], "r²SCAN+rVV10": [-0.55, 10.5, 11.0, 11.3], "optB88-vdW": [-0.34, 0.3, 10.6, 11.0, 11.3], "RPBE": [-0.37, 0.3, 10.7, 11.1, 11.4], "bonds_at_the_saddle": "C–H 1.65 Å", "log10_prefactor": 13.7}, {"step": "C2H5* → CH2* + CH3*", "rev-vdW-DF2": [0.01, 1.11, 1.3, 3.4, 4.8], "r²SCAN+rVV10": [-0.18, 1.2, 0.4, 2.6, 4.1], "optB88-vdW": [1.13, 1.1, 3.2, 4.6], "RPBE": [0.19, 1.2, 0.4, 2.6, 4.1], "bonds_at_the_saddle": "C–C 2.01 Å", "log10_prefactor": 13.1}]}, "the_precursor_alone": {"about": "One dose and purge of the precursor on the clean face at 400 °C, in rev-vdW-DF2's simulation.", "gases_given_off_less_taken_up_per_nm2": {"H2(g)": 7.7, "CH3CN(g)": 0.91, "Co(iPr-amd)2(g)": -0.53, "HCN(g)": 0.05}, "left_on_each_nm2": {"C2*": 2.2, "CN*": 1.2, "C*": 1.0, "Co*": 0.21}, "one_of_its_routes": "Co(iPr-amd)2(g) → Co(s) + 2 CH3CN(g) + 14 H2(g) + 4 C2* + 2 CN* + 2 C*", "steps": [{"step": "Co(iPr-amd)2(g) → Co(iPr-amd)2*", "values": "as above"}, {"step": "Co(iPr-amd)2* → Co(CH3CH(CH2)NC(CH3)NCH(CH3)CH3)(iPr-amd)* + H*", "values": "as above"}, {"step": "Co(CH3CH(CH2)NC(CH3)NCH(CH3)CH3)(iPr-amd)* → Co(iPr-amd)* + CH3CH(CH2)NC(CH3)NCH(CH3)CH3*", "values": "as above"}, {"step": "Co(iPr-amd)* → Co* + iPr-amd*", "values": "as above"}, {"step": "iPr-amd* → CH3CH(CH2)NC(CH3)NCH(CH3)CH3* + H*", "values": "as above"}, {"step": "CH3CH(CH2)NC(CH3)NCH(CH3)CH3* → CH3CH(CH)NC(CH3)NCH(CH3)CH3* + H*", "times": "2", "values": "as above"}, {"step": "CH3CH(CH)NC(CH3)NCH(CH3)CH3* → CH3CH(CH3)NC(CH3)N* + CH3CHCH*", "times": "2", "values": "as above"}, {"step": "CH3CH(CH3)NC(CH3)N* → CH3CH(CH2)NC(CH3)N* + H*", "times": "2", "values": "as above"}, {"step": "CH3CH(CH2)NC(CH3)N* → CH3C(N)NCH(CH2)CH2* + H*", "times": "2", "values": "as above"}, {"step": "CH3C(N)NCH(CH2)CH2* → CH3C(N)NCH(CH)CH2* + H*", "times": "2", "values": "as above"}, {"step": "CH3C(N)NCH(CH)CH2* → CH3C(N)N* + CH2CHCH*", "times": "2", "values": "as above"}, {"step": "CH3C(N)N* → CH3CN* + N*", "times": "2", "values": "as above"}, {"step": "CH2CHCH* → CHCHCH* + H*", "times": "2", "values": "as above"}, {"step": "CH3CHCH* → CH3CHC* + H*", "times": "2", "values": "as above"}, {"step": "CHCHCH* → C2H2* + CH*", "times": "2", "values": "as above"}, {"step": "CH3CHC* → CH3CC* + H*", "times": "2", "values": "as above"}, {"step": "CH3CC* → CH2CC* + H*", "times": "2", "values": "as above"}, {"step": "CH2CC* → CHCC* + H*", "times": "2", "values": "as above"}, {"step": "CH3CN* → CH3CN(g)", "times": "2", "values": "as above"}, {"step": "CHCC* → C2* + CH*", "times": "2", "values": "as above"}, {"step": "C2H2* → CHC* + H*", "times": "2", "values": "as above"}, {"step": "CHC* → C2* + H*", "times": "2", "values": "as above"}, {"step": "CH* → C* + H*", "times": "4", "values": "as above"}, {"step": "C* + N* → CN*", "times": "2", "values": "as above"}, {"step": "2 H* → H2*, with no saddle by assumption", "times": "14", "values": "as above"}, {"step": "H2* → H2(g)", "times": "14", "values": "as above"}, {"step": "Co* → Co(s)", "values": "as above"}]}, "by_thermodynamics": {"about": "Each reactant's most favourable overall reaction by itself or with the film, whatever its rate, among the calculated solids and this network's gases, by rev-vdW-DF2's free energy at 300 °C.", "Co(iPr-amd)2": {"reaction": "4 CoAl(s) + Co(iPr-amd)2(g) → 4 AlN(s) + 5 Co(s) + 15/2 C(s) + 17/2 CH4(g)", "electronic energy, and free energy at 200, 300 and 400 °C with each gas at 1 bar, in eV": {"rev-vdW-DF2": [-12.08, -17.25, -18.17, -19.05], "r²SCAN+rVV10": [-13.03, -18.2, -19.11, -20.0], "optB88-vdW": [-12.96, -18.13, -19.04, -19.93], "RPBE": [-10.82, -15.99, -16.9, -17.79]}, "agreement": "The functionals agree on the sign at 300 °C, where they differ by up to 2.21 eV, or 12% of its mean size."}, "Al(C2H5)3": {"reaction": "Al(C2H5)3(g) → 1/4 Al4C3(s) + 3/2 C(s) + 15/4 CH4(g)", "electronic energy, and free energy at 200, 300 and 400 °C with each gas at 1 bar, in eV": {"rev-vdW-DF2": [-2.5, -4.0, -4.27, -4.53], "r²SCAN+rVV10": [-2.67, -4.17, -4.44, -4.7], "optB88-vdW": [-2.47, -3.97, -4.24, -4.5], "RPBE": [-2.22, -3.72, -3.99, -4.25]}, "agreement": "The functionals agree on the sign at 300 °C, where they differ by up to 0.45 eV, or 11% of its mean size."}}, "decomposition_in_the_gas": {"method": "Single points in Gaussian bases in our DFT code, on PBE0-D3(BJ) structures, for the single steps that a search with the learned potential OrbMol-v2 found likeliest. Saddles have transition-state theory's rates, and bonds that break without one a ceiling, from rejoining at every collision. The rates are for 10 Pa of the vapour in 100 Pa of N2, and are forward ones alone, so less is lost where the products rejoin. Surfaces, chains and routes of several steps aren't counted, and can be far faster. Against 5 measured rates of silanes' and aluminium alkyls' eliminations at high pressure, the rates were off by a mean factor of 18.1 in ωB97M-V, 19.8 in PBE0-D3(BJ) and 86.0 in r²SCAN-D4. As free-energy barriers, in ωB97M-V, 8 differences between them of over 0.2 eV (0.68 on average) were 29% off, and 100% had the right sign. So ωB97M-V missed our pass mark (tenfold, with differences under 50% off and 85% right in sign). No transition metal's rate was checked, nor the slowing at low pressure. These rates aren't in the simulation.", "Co(iPr-amd)2": {"fastest_at_400_°C": "Co(iPr-amd)2 → CoH(iPr-amd) + CH3CH(CH3)NC(CH3)NC(CH3)CH3", "log10 of the calculated channels' forward rate per second at 200, 300 and 400 °C": {"ωB97M-V": [-5.5, -2.3, 0.0], "PBE0-D3(BJ)": [-6.2, -1.9, 0.3], "r²SCAN-D4": [-5.7, -0.9, 1.3], "ωB97M(2)": [-6.5, -2.5, -0.1]}}, "Al(C2H5)3": {"fastest_at_400_°C": "Al(C2H5)3 → AlH(C2H5)2 + C2H4", "log10 of the calculated channels' forward rate per second at 200, 300 and 400 °C": {"ωB97M-V": [1.0, 2.8], "PBE0-D3(BJ)": [-0.8, 1.6, 3.3], "r²SCAN-D4": [0.5, 2.6, 4.2], "ωB97M(2)": [-2.0, 0.6, 2.4], "CCSD(T)": [-1.8, 0.8, 2.6]}}}}, "simulated_growth": {"about": "Simulated every 25 °C. Growth is the metal's atoms a nm² in the last cycle, and counts from 0.15. It's unlimited, as in chemical vapour deposition, if it's over 30 or if a dose of the precursor by itself still deposits over a quarter as much after 200 to 1,900 s of it, on the shared steps, which lack any traps or routes that this cycle's add. That deposit may then still be changing, by tenfold or more. What one reactant deposits otherwise is named at about that share, and etching is a net loss of the metal. Such rates assume an endless supply of gas. Self-limited growth needn't be saturated, since the cycle may clear the residues that stop a reactant by itself. A window is where growth is self-limited, the metal's share of the deposit is within 9 at.% of the film's, the precursor doesn't go on depositing with its residues, and no foreign solid is named. One is named only if it's favoured at the end of every dose (in unlimited growth, of the precursor's), among the elements and the incomplete set of compounds, nearly all binary, that were calculated. The face also has to hold over one atom a nm² of each of its foreign elements, even if only in whole ligands, so a solid may be favoured within a window too. Of several, the one that gains most for each of its atoms is named, though another may be more stable. All four functionals put every checked deposition from a halide, a carbonyl or RuO4 too far uphill, by about half of its enthalpy's mean size, so a lack of growth, or etching, may be false even where they agree.", "doubt": "As the precursor lands, a ligand already lets go of much of its hold on the metal, so its binding includes that, and its first barriers aren't those of the whole molecule. Whether a search finds such a form is partly chance, and can make similar precursors' binding differ by over 2 eV. The precursor's carbon has no sink in the model's main runs, so any that stays shuts the face, and limits the growth by assumption. A lack of deposition by the precursor alone, or a window's upper end, is therefore no sign that it's stable. In the other limit, if its carbon can also become graphite with no barrier, which may be too easy, the precursor alone first goes on depositing at 475 °C in rev-vdW-DF2. Only bare C atoms and chains become graphite, so any other fragments can jam the face, and delay that by over 100 K. Each functional takes free Co(iPr-amd)2 at its own lowest spin, with 1 unpaired electron in rev-vdW-DF2, but 3 in r²SCAN+rVV10 and 3 in RPBE. On the face they all began from rev-vdW-DF2's spin, so one that favours another may bind it too weakly, by up to several tenths of an eV.", "rev-vdW-DF2": {"outcomes": {"50 to 100 °C": "no growth of CoAl, with solid C favoured", "125 to 200 °C": "no growth of CoAl, with solid AlN favoured", "225 to 250 °C": "no growth of CoAl, with solid AlN favoured; the co-reactant by itself, from the clean face, goes on depositing its own metal", "275 °C": "the cycles deposit an excess of the co-reactant's metal, with solid AlN favoured; the co-reactant by itself, from the clean face, goes on depositing its own metal", "300 to 650 °C": "the cycles deposit an excess of the co-reactant's metal, with solid C favoured; the co-reactant by itself, from the clean face, goes on depositing its own metal"}, "°C": [100, 150, 200, 250, 300, 350, 400], "Co in a cycle": [0, 0, 0, 0, 0, 0, 0], "Al in a cycle": [0, 0.081, 0.046, 0.45, 2.0, 7.5, 30], "Co from the precursor alone, with no sink for its carbon": [0, 0, 0, 0, 0, 0, 0], "Co from the precursor alone, if its residues can form solids, and its carbon graphite, with no barrier": [0, 0.014, 0.0054, 0, 0, 0.008, 0.0084], "atoms from Al(C2H5)3 alone, in one dose after a long exposure of the clean face": [0, 0.018, 0.054, 0.58, 0.78, 5.2, 25], "still_changing_in_the_last_cycle": "150 and 300 to 325 °C", "C left in broken ligands by its first dose": [13, 13, 12, 10, 8.7, 7.7, 6.6], "at_250_°C_where_the_cycles_give_no_growth": {"left_on_each_nm2": {"Al*": 14, "Al(C2H5)*": 4.7, "CHCC*": 1.6}}}, "r²SCAN+rVV10": {"outcomes": {"50 to 125 °C": "no growth of CoAl, with solid C favoured", "150 to 200 °C": "no growth of CoAl, with solid AlN favoured", "225 to 250 °C": "no growth of CoAl, with solid AlN favoured; the co-reactant by itself, from the clean face, goes on depositing its own metal", "275 °C": "the cycles deposit an excess of the co-reactant's metal, with solid AlN favoured; the co-reactant by itself, from the clean face, goes on depositing its own metal", "300 to 650 °C": "the cycles deposit an excess of the co-reactant's metal, with solid C favoured; the co-reactant by itself, from the clean face, goes on depositing its own metal"}, "°C": [100, 150, 200, 250, 300, 350, 400], "Co in a cycle": [0, 0, 0, 0, 0, 0, 0], "Al in a cycle": [0, 0, 0.068, 0.41, 4.1, 6.9, 42], "Co from the precursor alone, with no sink for its carbon": [0, 0, 0, 0, 0, 0, 0], "Co from the precursor alone, if its residues can form solids, and its carbon graphite, with no barrier": [0, 0, 0.0099, 0, 0, 0, 0], "atoms from Al(C2H5)3 alone, in one dose after a long exposure of the clean face": [0, 0, 0.056, 0.58, 4.7, 2.9, 32], "still_changing_in_the_last_cycle": "200 and 325 to 350 °C", "C left in broken ligands by its first dose": [15, 13, 13, 12, 9.0, 7.3, 5.6], "at_250_°C_where_the_cycles_give_no_growth": {"left_on_each_nm2": {"Al*": 14, "Al(C2H5)*": 4.7, "H*": 4.0, "C2H2*": 3.0}}}, "optB88-vdW": {"outcomes": {"50 to 75 °C": "no growth of CoAl, with solid C favoured", "100 to 275 °C": "no growth of CoAl, with solid AlN favoured", "300 °C": "no growth of CoAl, with solid AlN favoured; the co-reactant by itself, from the clean face, goes on depositing its own metal", "325 °C": "no growth of CoAl, with solid C favoured; the co-reactant by itself, from the clean face, goes on depositing its own metal", "350 to 650 °C": "the cycles deposit an excess of the co-reactant's metal, with solid C favoured; the co-reactant by itself, from the clean face, goes on depositing its own metal"}, "°C": [100, 150, 200, 250, 300, 350, 400], "Co in a cycle": [0, 0, 0, 0, 0, 0, 0], "Al in a cycle": [0, 0, 0.098, 0.031, 0.23, 1.4, 6.6], "Co from the precursor alone, with no sink for its carbon": [0, 0, 0, 0, 0, 0, 0], "Co from the precursor alone, if its residues can form solids, and its carbon graphite, with no barrier": [0, 0.017, 0.0068, 0, 0, 0.0054, 0.024], "atoms from Al(C2H5)3 alone, in one dose after a long exposure of the clean face": [0, 0, 0.023, 0.035, 0.18, 1.1, 6.1], "C left in broken ligands by its first dose": [12, 13, 12, 8.7, 8.1, 7.6, 7.4], "at_325_°C_where_the_cycles_give_no_growth": {"left_on_each_nm2": {"Al*": 14, "Al(C2H5)*": 4.7, "C2*": 2.8, "CHCC*": 1.7}}}, "RPBE": {"outcomes": {"50 to 425 °C": "no growth of CoAl, with solid C favoured", "450 to 500 °C": "no growth of CoAl, with solid C favoured; the co-reactant by itself, from the clean face, goes on depositing its own metal", "525 to 650 °C": "the cycles deposit an excess of the co-reactant's metal, with solid C favoured; the co-reactant by itself, from the clean face, goes on depositing its own metal"}, "°C": [100, 150, 200, 250, 300, 350, 400], "Co in a cycle": [0, 0, 0, 0, 0, 0, 0], "Al in a cycle": [0, 0, 0, 0, 0, 0.048, 0.1], "Co from the precursor alone, with no sink for its carbon": [0, 0, 0, 0, 0, 0, 0], "Co from the precursor alone, if its residues can form solids, and its carbon graphite, with no barrier": [0, 0, 0, 0, 0, 0, 0], "atoms from Al(C2H5)3 alone, in one dose after a long exposure of the clean face": [0, 0, 0, 0, 0, 0.045, 0.096], "still_changing_in_the_last_cycle": "350 to 400 °C", "C left in broken ligands by its first dose": [0, 0, 0, 0, 0, 0, 0], "at_400_°C_where_the_cycles_give_no_growth": {"left_on_each_nm2": {"Al*": 13, "C2*": 4.3, "Al(C2H5)*": 3.7}}}, "rev-vdW-DF2, if every adsorbate crowds every other": {"50 to 250 °C": "no growth of CoAl, with solid C favoured", "275 °C": "no growth of CoAl, with solid AlN favoured", "300 to 650 °C": "no growth of CoAl, with solid C favoured"}}, "one_simulated_cycle": {"about": "Cycle 16 of rev-vdW-DF2's simulation at 400 °C, on each nm². Only the largest amounts are given.", "doses": [{"dose": "Co(iPr-amd)2", "gases_given_off_less_taken_up": {"C2H2(g)": 0.12, "H2(g)": 0.072}, "left_after_its_purge": {"Al*": 14, "Al(C2H5)*": 4.7, "CHCC*": 3.8, "C2*": 1.6}, "change_in_solids": {}}, {"dose": "Al(C2H5)3", "gases_given_off_less_taken_up": {"H2(g)": 71, "C2H4(g)": 66, "Al(C2H5)3(g)": -30, "C2H2(g)": 25, "C2H6(g)": 0.033}, "left_after_its_purge": {"Al*": 14, "Al(C2H5)*": 4.7, "CHCC*": 4.2, "C2*": 1.2}, "change_in_solids": {"Al(s)": 30}}]}, "simulated_window_up_to_400_°C": {"rev-vdW-DF2": "none", "r²SCAN+rVV10": "none", "optB88-vdW": "none", "RPBE": "none", "agreement": "No functional has one.", "rev-vdW-DF2, if every adsorbate crowds every other": "none"}}